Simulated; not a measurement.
{"formula": "Tl2LaHoS4", "space_group": "P2/m", "property": "effective masses", "method": {"name": "r²SCAN+rVV10 without spin–orbit coupling or phonons, as the bare bands' conductivity masses, averaged over each edge's carriers at 300 K", "program": "Our DFT code and BoltzTraP2 26.3.1", "known_error": "We have no test with 4f electrons in the core, and in our tests against HSE06 with spin–orbit coupling, r²SCAN's mean masses were 8% off for the electrons of 12 semiconductors and 13% off for the holes of nine, which were mostly too light."}, "notes": ["A carrier's mass is the harmonic mean over directions.", "The distance to the next band is the least at one k-point, among the states within 0.1 eV of the edge.", "Spin–orbit coupling on its heavy atoms can change the masses markedly.", "Real 4f levels, which are left out, can lie within the gap, and then take the place of a band edge.", "Coordinates of k are in the reciprocal axes of the conventional cell.", "The remaining notes are on the crystal's structure and ground state.", "Ho is calculated as trivalent, with its 4f electrons held in the core, so their moment and levels are left out. Its PAW file is pslibrary's, regenerated with an added f projector that was set by agreement with VASP.", "The gap in r²SCAN+rVV10 is typically 20 to 30% too narrow, by our tests.", "With spin–orbit coupling a gap in r²SCAN+rVV10 is usually too narrow, so it needn't be nearer the real one than the gap without.", "The ground state's values with spin–orbit coupling are our DFT code's without it, plus the changes that VASP finds in r²SCAN, since our DFT code can't add it with our PAW files that hold 4f electrons in the core."], "caution": "The crystal's structure or ground state is in some doubt; see the notes after the results.", "structure": {"cell": {"a": 7.127, "b": 4.103, "c": 7.782, "beta": 107.66}, "sites": [["Tl", "1a", 0, 0, 0], ["Tl", "1e", 0.5, 0.5, 0], ["La", "1f", 0, 0.5, 0.5], ["Ho", "1g", 0.5, 0, 0.5], ["S", "2m", 0.2493, 0, 0.7059], ["S", "2n", 0.279, 0.5, 0.2991]], "relaxed_in": "r²SCAN+rVV10", "starting_structure": "a calculated one from the Alexandria database"}, "values": {"electron_mass_mₑ": 1.1, "electron_masses_by_direction_mₑ": {"at 5° from [101]": 0.71, "along b": 1.5, "at 10° from [10−1]": 1.6}, "electron_density_of_states_mass_mₑ": 1.7, "effective_density_of_conduction_states_at_300_K_per_cm3": 5.3e+19, "conduction_bottom_at": "near k = (0.5, 0.46, −0.5)", "distance_to_the_next_conduction_band_eV": 0.03, "hole_mass_mₑ": 0.41, "hole_masses_by_direction_mₑ": {"normal to the ab plane": 0.24, "along b": 0.62, "along a": 0.62}, "hole_density_of_states_mass_mₑ": 0.44, "effective_density_of_valence_states_at_300_K_per_cm3": 7.2e+18, "valence_top_at": "zone-boundary point k = (0, 0, 0.5)", "distance_to_the_next_valence_band_eV": 0.61}, "ground_state": {"method": "r²SCAN+rVV10", "program": "our DFT code", "energy_above_hull_meV_per_atom": 20, "magnetic_order_without_4f_moments": "none"}, "notes_on_the_results": {"notes": ["The remaining notes are on the crystal's structure and ground state.", "The ground state's band edges weren't searched for again with spin–orbit coupling, so its gap with that may be too wide."]}, "run_times": {"this_property": ["Our DFT code, r²SCAN+rVV10 single point with band energies, 5 runs (8 atoms, 48 k-points): from 5 s (bands at 75 k-points) to 18 s (bands at 320 k-points) on 16 vCPUs, summing to 59 s.", "Our DFT code, r²SCAN+rVV10 single point with band energies (8 atoms, 48 k-points, bands at 1 k-point): 10 s on 4 vCPUs (Intel Xeon).", "BoltzTraP2, band interpolation and Boltzmann transport (8 atoms, 5 bands, 569 irreducible k-points): 6 s on 4 vCPUs (AMD EPYC).", "Together these used 17 vCPU-minutes."]}}